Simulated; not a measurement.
{"formula": "AuSbO3", "space_group": "C2/m", "property": "point defect", "of": {"defect": "Fe on Sb's site"}, "method": {"name": "r²SCAN supercell at one k-point, searched from several starting structures in PBEsol, relaxed in VASP, given its energies by single points in our DFT code, corrected for its size, and set against HSE06's band edges", "program": "VASP 6.6.1 for the supercells' structures, with our DFT code for their energies, our DFT code for the band edges and the permittivity, and pydefect 0.10.1 for the correction", "known_error": "Twenty-nine levels of Ti to Cu, nearly all in tetrahedral semiconductors, were 0.2 eV from measured ones on average, but both in gaps of over 3.5 eV were 0.8 too high; formation energies were 0.5 eV off for Schottky and Frenkel pairs, nearly all in halides, and a like calculation of neutral oxygen vacancies was 0.8 eV off; those tests had no host whose gap r²SCAN closes. All those tests but the oxygen vacancies' had VASP's energies for the supercells, and not our DFT code's. The cells weren't relaxed again in our DFT code, which would usually change the energies only slightly."}, "notes": ["Charges from +1 to −3 were calculated, in a supercell of 60 atoms whose images lie 9.5 Å apart. There, at one mean-value k-point, away from Γ, VASP relaxed 25 defect structures with PBEsol, and then, with r²SCAN, the best at each charge that the defect held. A relaxation stops, often at its first step in the second functional, once it is predicted to gain under 4 meV more in the first or 8 meV in the second, and that gain is counted. One that runs out of steps may have up to 50 meV left. The size correction (after Kumagai and Oba) uses a static permittivity of 5.7 to 7.8 by axis, from our DFT code's perturbation theory with r²SCAN. That functional gives this crystal next to no gap, so the permittivity is a rough one, from a coarse k-mesh that avoids the points of high symmetry, and with the response to a field in HSE06."], "caution": "Some of these results are doubtful; see the notes after them.", "values": {"host_band_gap_eV": 0.52, "stable_charges": [0, -1], "transition_levels": [{"charges": "0/-1", "above_valence_band_eV": 0.23, "below_conduction_band_eV": 0.29}], "formation_energy_with_fermi_level_at_valence_band_top_eV": {"0": 0.85, "-1": 1.08, "-2": 2.41}, "formation_energy_with_fermi_level_in_mid_gap_eV": 0.82, "growth_for_these_energies": {"chemical_potentials_from_elements_at_0_K_eV": {"Fe": -4.33, "Sb": -4.35}, "in_equilibrium_with": ["the phases into which the crystal would decompose, in its place", "elemental Au", "solid Au₂O₃ from the Materials Project", "solid Sb₂O₅", "solid FeSbO₄ from the Materials Project"]}, "unpaired_electrons": {"0": null, "-1": 2}}, "structure": {"cell": {"a": 5.394, "b": 9.218, "c": 6.471, "beta": 105.76}, "sites": [["Au", "4g", 0, 0.1813, 0], ["Sb", "4h", 0, 0.34, 0.5], ["O", "4i", 0.4458, 0, 0.6832], ["O", "8j", 0.1294, 0.1893, 0.329]], "relaxed_in": "r²SCAN", "starting_structure": "a calculated one from the Open Quantum Materials Database"}, "ground_state": {"method": "r²SCAN", "program": "our DFT code", "energy_above_hull_meV_per_atom": 40, "magnetic_order": "none"}, "notes_on_the_results": {"notes": ["The perfect crystal gains by a distortion that a defect or a carrier set off in another calculation, so it is probably unstable at 0 K, and these numbers are for the undistorted form.", "Aligned by the mean electrostatic potential, HSE06's valence-band top lies 0.40 eV below r²SCAN's, and its conduction-band bottom 0.11 eV above r²SCAN's, whose gap is 0.01 eV with the supercell's settings. Since its bands meet or nearly do, r²SCAN's edges needn't be the same states as HSE06's, so whatever rests on them is rough. Spin–orbit coupling is left out, and may narrow that gap by up to a few tenths of an eV. Unless it is said below, a deep level stays put while those edges move, so its depth changes by that edge's shift.", "The formation energies and levels are from single points in our DFT code with r²SCAN, at the same k-point, on the structures that VASP relaxed: the perfect cell's and the defect's at charges of 0, −1, −2 and −3. The elements' energies are our DFT code's too, as the chemical potentials are. The structures, the spins and the orbitals that decide which states count are VASP's. So are r²SCAN's own gap and band edges above. Any other structure's energy is VASP's, plus the two codes' difference at the nearest of those charges.", "At a charge of 0 the hole has a wide orbital made of the band's own states, so that hole's energy is counted from the valence-band top, and moves with it from r²SCAN to HSE06.", "At a charge of −1, with two unpaired electrons and 91% of the atoms' spin on one Fe, it has 6 O at 1.82 to 1.95 Å, where Sb had 6 O at 1.96 to 2.02 Å. At a charge of 0, with five unpaired electrons and 70% of the atoms' spin on one Fe, it has 6 O at 1.82 to 2.07 Å, where Sb had 6 O at 1.96 to 2.02 Å.", "By these energies the crystal can't form from O₂ at 1000 K and 1 bar (−1.10 eV for O), so, of the growths that its competing phases allow, the one that needs the least of that gas is taken, whether or not it is the best. These energies put the crystal 40 meV per atom above its competing phases of other formulas, so it is taken as level with them, which narrows the chemical potentials' range or fixes them.", "Where Fe has a partly filled d or f shell, its levels are less sure, since r²SCAN misplaces such a shell. At a charge of 0 a state with three unpaired electrons lay lowest in PBEsol, but had some of its charge in a band. So the one that was kept, with five unpaired electrons, may be an excited state, and that charge more stable than it seems.", "With the Fermi level at the valence-band top, the formation energy is 5.32 eV at a charge of −3. By these runs that charge is never stable, and in a larger cell the defect may not keep it.", "The size correction reaches 1.5 eV, so the energy at a charge of −2 is less sure. Only the nearest neighbours are listed, so longer bonds may be left out.", "The remaining notes are on the crystal's structure and ground state.", "The ground state's bands, in r²SCAN, touch or overlap only slightly, and that functional can close a real gap."]}, "run_times": {"this_property": ["Our DFT code, r²SCAN single point, 7 runs: from 5 s (10 atoms, 63 k-points) to 2.1 min (60 atoms, 1 k-point, spin-polarised, charged cell) on 4 vCPUs, summing to 7.0 min.", "Our DFT code, r²SCAN single point with band energies, 5 runs (10 atoms): from 8 s (180 k-points, bands at 27 k-points) to 2.7 min (180 k-points, bands at 1,373 k-points) on 4 vCPUs, summing to 3.4 min.", "Our DFT code, HSE06 single point with band energies, 2 runs (10 atoms, 100 k-points): 52 s (bands at 4 k-points) and 2.2 min (bands at 5 k-points) on 16 vCPUs.", "Our DFT code, r²SCAN DFPT permittivity and Born charges with their ground state (10 atoms, 48 k-points): 2.4 min on 4 vCPUs (AMD EPYC 9R45).", "Our DFT code, HSE06 DFPT permittivity and Born charges with their ground state (10 atoms, 48 k-points): 12 min on 16 vCPUs (AMD EPYC).", "Our DFT code, r²SCAN DFPT Γ-point phonons with their ground state (10 atoms, 48 k-points): 20 s on 16 vCPUs (AMD EPYC).", "pydefect, finite-size charge corrections, 28 runs: 2 to 3 s each on 4 vCPUs, summing to 66 s.", "Its runs, timed or not, include those on the perfect crystal, and any on an element, but not those behind its hull of competing phases."]}}